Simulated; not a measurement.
{"formula": "SrMnO4", "space_group": "P2_1/c", "property": "band gap and magnetic moments under pressure", "method": {"name": "r²SCAN+U (U = 1.7 eV on Mn), from cells of slightly less and more volume with the shape and atoms relaxed, at 0 K", "program": "dft", "known_error": "In our tests of r²SCAN on nine mostly stiff crystals without moments, the gap's dE/d ln V was on average 1.0 eV from the measured one and its dE/dP 7 meV per GPa, though a soft crystal's error per GPa can be many times that, and those tests say nothing of a magnet's slopes."}, "notes": ["The remaining notes are on the crystal's structure and ground state.", "In our tests on oxides, the gap in r²SCAN with a U missed measured ones by 0.5 eV on average, and was about as often too wide as too narrow.", "r²SCAN+U can choose the wrong magnetic order, or give one to a crystal that really has none."], "caution": "Some of these results are doubtful; see the notes after them.", "values": {"gap_slope_with_pressure_meV_per_GPa": -5.4, "gap_slope_with_log_volume_eV": 0.32, "least_direct_gap_slope_with_log_volume_eV": 0.34, "log_moment_slope_with_log_volume": 0.23, "hydrostatic_bulk_modulus_GPa": 59.4}, "structure": {"cell": {"a": 6.722, "b": 7.374, "c": 8.569, "beta": 126.45}, "sites": [["Sr", "4e", 0.1721, 0.1577, 0.2729], ["Mn", "4e", 0.3101, 0.6651, 0.1975], ["O", "4e", 0.1143, 0.664, 0.6195], ["O", "4e", 0.2042, -0.0041, 0.7618], ["O", "4e", 0.3268, 0.6038, 0.0225], ["O", "4e", 0.4085, 0.2187, 0.1215]], "relaxed_in": "r²SCAN+U (U = 1.7 eV on Mn)", "starting_structure": "a guess, made by putting other elements into another crystal's structure, and relaxing or resizing it with learned potentials"}, "ground_state": {"method": "r²SCAN+U", "program": "dft", "energy_above_hull_meV_per_atom": 110, "band_gap_eV": 0.25, "magnetic_order": "ferromagnetic", "kind_of_order_is_decided_in_this_method": false}, "notes_on_the_results": {"notes": ["With 1% less and more volume (steps of 0.01 in ln V), and the shape and atoms relaxed, in the same magnetic order, the pressure changes by +0.61 and −0.58 GPa, which is a bulk modulus of 59.4 GPa. Each 1% of volume changes a by 0.27%, b by 0.32% and c by 0.25%, and the angles too.", "The r²SCAN+U gap changes by −3 meV when squeezed and by +3 meV when stretched, so dE/d ln V is 0.32 eV and dE/dP is −5.4 meV per GPa.", "The gap stays direct, so the least direct gap has nearly the same slope.", "The integral of the spin density's size, which is 0.23 μB per atom, changes by −0.24% when squeezed and by +0.23% when stretched, so d ln m/d ln V is 0.23. The net moment doesn't change.", "A slope of under 1 eV in the volume is within the method's error, so even its sign is unsure.", "The remaining notes are on the crystal's structure and ground state.", "The magnetic order is undecided, since the lowest states are too close to rank with confidence.", "The gap depends on the order: in r²SCAN+U and on the same k-points, another state, with opposed spins and no net moment, has a gap that is 0.25 eV wider."]}, "run_times": {"this_property": ["r²SCAN+U relaxation in a fixed cell, 7 runs (24 atoms, 126 k-points, spin-polarised): from 34 s (1 step) to 98 s (5 steps) on 16 vCPUs (AMD EPYC), summing to 7.2 min.", "r²SCAN+U single point with band energies, 3 runs (24 atoms, 126 k-points, spin-polarised): from 45 s to 53 s (both of those: bands at 135 k-points) on 16 vCPUs (AMD EPYC), summing to 2.4 min.", "Together these used 2.6 vCPU-hours."]}}